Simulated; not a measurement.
{"material": "amorphous SiO₂/largely crystalline HfO₂ with an oxide layer of 75% Sc and 25% Mg", "family": "dipole layers between amorphous silica and largely crystalline hafnia", "design": {"dopant": "Mg", "codopant": "Sc", "share": 75}, "added_cations_1e14_per_cm2": {"Mg": 1.81, "Sc": 5.44}, "method": "Learned potentials made this structure. NEP89 quenched the two films, and PET-MAD relaxed them, and then, with every mass set to 25 u, melted the middle of the stack at 5000 K, held it at 3200 K for 4.5 ps, cooled it to 1400 K in 9 ps and then to 100 K, and relaxed it. r²SCAN at 500 eV (PAW, Γ point, dipole correction) then relaxed it for up to 12 steps, towards 0.12 eV/Å. Atoms tagged 0 stayed where the potentials put them, and those tagged 2 moved as one body. The undoped stacks' and crystalline oxides' values were calculated beforehand in the DFT code, with the same PAW files. A threshold shift is the vacuum step of a blank, which is the same stack with a layer of HfO₂, less this stack's.", "check_against_measurements": "This method missed its check: for six elements, differences between mean shifts were 0.32 V off, where 0.25 was allowed and predicting no change gives 0.44. That supports a large change's direction, and not its size. The other quantities are unchecked. Measured with Sc alone, in other stacks: −0.05 V for a whole film of its oxide, with fixed charge taken out (Adachi et al., ECS Transactions 11(4), 157, 2007).", "limits": "There is no silicon channel, gate metal or fixed charge, and the layer was put at the interface by hand. The potentials have no explicit long-range electrostatics. PET-MAD's energies favour large dipoles more than r²SCAN's do, so it probably exaggerates differences between layers. The slab's free faces can set its gap. The melt's height is fixed by an assumed volume for each oxide, which the added thickness mostly repeats.", "note": "This is one small glass. Its step scatters from glass to glass by 0.6 to 1.2 V, depending on the layer, so only the mean of many is a prediction. A state's shares are as the DFT code divides it among the atoms, and another division would give other shares.", "zero_of_the_shifts": "The blank only adds HfO₂ to HfO₂, which should shift nothing, yet its vacuum step lies 0.26 ± 0.05 V from that of the stack with no layer, for an unknown cause. So the zero of these shifts is unsure by about that much, and those from the blank were mostly more negative than the measured ones. This layer's mean shift is negative from the blank and positive from the stack with no layer, so the calculation doesn't show which way it moves a threshold.", "threshold_shift_of_all_cells_V": {"mean": -0.183, "standard_error": 0.07, "cells": 128, "mean_from_the_stack_with_no_layer": 0.082}, "r2SCAN": {"vacuum_step_hafnia_less_silica_eV": -1.753, "slab_gap_eV": 3.694, "highest_filled_state_shares": {"O": 0.95, "Si": 0.03, "Hf": 0.0, "Mg": 0.02, "Sc": 0.0}, "lowest_empty_state_shares": {"O": 0.38, "Si": 0.0, "Hf": 0.52, "Mg": 0.0, "Sc": 0.1}, "threshold_shift_V": 0.383, "largest_force_left_eV_per_angstrom": 0.085, "dopants": {"Mg": {"effective_coordination_number": 4.26, "oxygen_bond_angstrom": 2.079, "share_of_its_oxygens_on_Si": 0.8, "share_of_its_oxygens_on_Hf": 0.4}, "Sc": {"effective_coordination_number": 4.66, "oxygen_bond_angstrom": 2.059, "share_of_its_oxygens_on_Si": 0.38, "share_of_its_oxygens_on_Hf": 0.62}}, "Si_O_Si_bridges": 39, "oxygens_on_one_Si": 18, "O_O_bonds": 0}, "structure_from_the_learned_potentials": {"cell_angstrom": [10.5, 10.5, 29.0], "elements": "O O Si O O O O Si Si O O Si O O O Si O O Si Si Si O O Si O O O Si O O Si Si O O O O O Si Si O O O Si Si O O Si O O Si O O O O O O O O O Si O Si Si O O O O Si Si O O Si Hf O O O Hf Hf O O O Hf O Hf O Hf Hf O O Hf Hf O O O O Hf O O O O Hf Hf O Hf Hf O O O O O O O O O Hf Hf Hf Hf O O O O O Hf O O Hf O O O O Hf O O O Hf Hf O O O Hf O O O O Mg O Sc O Sc O Sc O O Sc O O Mg Sc Sc O O O", "tags": "1000101110101100011011011111001100111011010100010001010111100101000010001122121211112122222221222112121221121122111212221221111111121222112212211111111111111111111", "positions_angstrom": [[0.093, 6.039, 12.666], [0.514, 7.755, 8.27], [7.578, 5.099, 6.308], [5.448, 2.96, 7.662], [0.866, 4.021, 14.2], [6.96, 9.418, 6.091], [0.295, 10.333, 17.547], [9.512, 6.62, 11.602], [3.354, 0.105, 9.745], [1.35, 4.02, 5.724], [0.395, 9.572, 15.053], [0.034, 3.964, 6.708], [2.666, 0.611, 11.143], [4.744, 0.169, 12.803], [3.249, 5.728, 5.954], [6.077, 6.374, 8.562], [7.47, 6.648, 5.734], [9.925, 6.279, 10.078], [1.362, 5.144, 13.1], [3.808, 7.034, 6.718], [6.293, 2.54, 11.571], [8.17, 5.744, 11.948], [5.039, 7.69, 5.89], [3.67, 1.277, 12.284], [3.136, 8.638, 12.632], [7.154, 1.78, 10.421], [4.646, 2.36, 11.629], [6.59, 5.545, 11.495], [6.71, 7.757, 7.995], [0.316, 5.029, 7.9], [7.873, 0.6, 9.575], [4.53, 9.279, 11.998], [4.504, 6.445, 8.092], [2.979, 3.756, 7.795], [6.8, 2.261, 13.037], [4.512, 9.606, 10.38], [2.45, 6.044, 13.88], [4.164, 3.02, 8.619], [4.645, 7.014, 16.74], [8.564, 3.522, 14.464], [4.05, 3.232, 5.471], [1.999, 5.93, 9.608], [5.555, 2.891, 6.056], [0.232, 0.388, 15.979], [9.461, 0.794, 8.902], [3.743, 1.508, 9.028], [9.966, 0.881, 7.373], [8.115, 9.946, 10.657], [0.534, 10.145, 7.06], [2.902, 4.169, 6.204], [2.411, 9.718, 8.8], [6.28, 6.41, 10.166], [6.595, 4.036, 5.544], [6.476, 4.036, 11.03], [0.008, 2.388, 7.096], [10.361, 0.002, 12.186], [5.644, 8.279, 12.584], [2.022, 4.404, 11.782], [7.74, 9.106, 16.015], [0.559, 6.25, 8.911], [9.084, 4.483, 6.143], [8.966, 9.768, 12.065], [1.488, 8.949, 7.714], [4.012, 4.057, 9.887], [8.576, 0.774, 6.563], [6.12, 1.372, 5.881], [6.996, 5.216, 7.844], [7.029, 0.372, 6.817], [2.994, 5.113, 10.62], [2.605, 8.134, 6.828], [6.599, 0.377, 8.442], [6.583, 7.89, 6.371], [2.122, 5.701, 17.972], [9.547, 1.445, 15.684], [6.659, 5.531, 23.52], [1.74, 0.283, 21.714], [4.542, 3.648, 19.443], [2.851, 9.03, 21.996], [6.534, 2.158, 16.261], [9.516, 3.781, 21.516], [6.078, 7.115, 17.589], [4.182, 6.853, 13.299], [0.535, 5.464, 19.398], [1.922, 9.031, 18.283], [4.216, 2.033, 23.485], [5.185, 3.748, 16.198], [0.264, 0.279, 23.102], [4.27, 0.283, 21.52], [9.465, 2.032, 23.476], [2.854, 2.032, 22.005], [8.1, 5.53, 21.993], [9.463, 5.535, 23.472], [6.66, 9.026, 23.521], [3.096, 2.104, 19.851], [1.407, 2.031, 23.529], [5.515, 0.277, 23.106], [4.267, 3.78, 21.521], [4.01, 5.481, 16.787], [9.188, 5.628, 16.037], [6.986, 3.778, 21.714], [7.256, 8.966, 17.938], [5.514, 7.277, 23.099], [4.123, 3.431, 14.648], [5.514, 3.778, 23.106], [8.102, 2.029, 21.998], [8.417, 5.575, 19.66], [6.173, 4.158, 18.304], [1.737, 3.78, 21.715], [8.697, 7.393, 17.768], [2.525, 1.357, 13.421], [9.514, 7.279, 21.509], [6.987, 0.279, 21.711], [3.216, 5.215, 19.579], [5.957, 5.698, 13.01], [7.259, 2.177, 18.19], [0.262, 3.78, 23.104], [4.311, 0.273, 19.434], [2.85, 5.532, 21.999], [1.406, 5.533, 23.523], [9.518, 0.284, 21.514], [8.331, 9.013, 19.794], [4.265, 7.278, 21.515], [6.659, 2.027, 23.525], [1.994, 2.12, 17.989], [8.448, 2.071, 19.906], [8.716, 3.642, 17.702], [9.662, 0.263, 19.394], [5.683, 1.873, 19.438], [4.88, 7.512, 15.208], [8.161, 0.377, 18.024], [0.4, 9.041, 19.671], [0.262, 7.28, 23.096], [8.247, 7.275, 14.276], [1.733, 7.281, 21.704], [4.217, 9.028, 23.471], [8.1, 9.029, 21.991], [7.692, 5.551, 17.561], [2.933, 0.295, 17.912], [6.984, 7.28, 21.704], [1.408, 9.027, 23.521], [9.908, 7.199, 19.421], [9.466, 9.031, 23.466], [4.215, 5.533, 23.476], [0.851, 7.323, 17.763], [5.56, 9.78, 18.371], [1.474, 10.01, 13.019], [1.32, 3.985, 17.172], [7.818, 1.58, 14.498], [3.07, 9.174, 19.896], [7.784, 5.365, 14.21], [3.815, 3.027, 17.612], [9.912, 3.729, 15.824], [9.288, 8.152, 11.93], [1.51, 1.484, 16.035], [9.355, 7.875, 15.695], [3.334, 7.676, 17.51], [8.006, 10.161, 13.356], [6.9, 8.694, 14.153], [9.811, 3.818, 19.504], [2.342, 2.787, 14.716], [3.89, 6.144, 11.449], [6.597, 5.114, 15.847], [0.39, 2.015, 19.17]]}, "structure_after_r2SCAN": {"cell_angstrom": [10.5, 10.5, 29.0], "elements": "O O Si O O O O Si Si O O Si O O O Si O O Si Si Si O O Si O O O Si O O Si Si O O O O O Si Si O O O Si Si O O Si O O Si O O O O O O O O O Si O Si Si O O O O Si Si O O Si Hf O O O Hf Hf O O O Hf O Hf O Hf Hf O O Hf Hf O O O O Hf O O O O Hf Hf O Hf Hf O O O O O O O O O Hf Hf Hf Hf O O O O O Hf O O Hf O O O O Hf O O O Hf Hf O O O Hf O O O O Mg O Sc O Sc O Sc O O Sc O O Mg Sc Sc O O O", "tags": "1000101110101100011011011111001100111011010100010001010111100101000010001122121211112122222221222112121221121122111212221221111111121222112212211111111111111111111", "positions_angstrom": [[0.164, 5.941, 12.678], [0.514, 7.755, 8.27], [7.578, 5.099, 6.308], [5.448, 2.96, 7.662], [1.076, 3.9, 14.078], [6.96, 9.418, 6.091], [0.591, 10.006, 17.311], [9.596, 6.544, 11.604], [3.39, 0.087, 9.726], [1.35, 4.02, 5.724], [0.642, 9.424, 14.781], [0.034, 3.964, 6.708], [2.722, 0.555, 11.148], [4.829, 0.142, 12.767], [3.249, 5.728, 5.954], [6.077, 6.374, 8.562], [7.47, 6.648, 5.734], [9.962, 6.222, 10.079], [1.493, 5.074, 13.028], [3.808, 7.034, 6.718], [6.355, 2.491, 11.571], [8.259, 5.641, 11.864], [5.039, 7.69, 5.89], [3.745, 1.252, 12.269], [3.259, 8.598, 12.583], [7.249, 1.649, 10.516], [4.712, 2.32, 11.572], [6.669, 5.459, 11.423], [6.71, 7.757, 7.995], [0.316, 5.029, 7.9], [7.898, 0.526, 9.558], [4.638, 9.258, 11.943], [4.504, 6.445, 8.092], [2.979, 3.756, 7.795], [6.842, 2.309, 13.068], [4.577, 9.608, 10.327], [2.584, 5.972, 13.82], [4.164, 3.02, 8.619], [5.024, 6.772, 16.584], [8.878, 3.312, 14.226], [4.05, 3.232, 5.471], [2.035, 5.968, 9.55], [5.555, 2.891, 6.056], [0.505, 0.178, 15.789], [9.461, 0.794, 8.902], [3.743, 1.508, 9.028], [9.966, 0.881, 7.373], [8.166, 9.788, 10.547], [0.534, 10.145, 7.06], [2.902, 4.169, 6.204], [2.411, 9.718, 8.8], [6.325, 6.378, 10.151], [6.595, 4.036, 5.544], [6.568, 3.954, 10.942], [0.008, 2.388, 7.096], [10.4, -0.019, 12.043], [5.76, 8.243, 12.49], [2.094, 4.401, 11.67], [8.075, 8.889, 15.856], [0.559, 6.25, 8.911], [9.084, 4.483, 6.143], [9.042, 9.683, 11.943], [1.488, 8.949, 7.714], [4.08, 4.082, 9.856], [8.576, 0.774, 6.563], [6.12, 1.372, 5.881], [6.996, 5.216, 7.844], [7.029, 0.372, 6.817], [3.045, 5.146, 10.534], [2.605, 8.134, 6.828], [6.599, 0.377, 8.442], [6.583, 7.89, 6.371], [2.531, 5.45, 17.747], [9.804, 1.234, 15.531], [7.116, 5.254, 23.29], [2.197, 0.006, 21.484], [4.956, 3.377, 19.218], [3.308, 8.753, 21.766], [6.891, 1.9, 16.056], [9.974, 3.504, 21.286], [6.453, 6.85, 17.423], [4.305, 6.813, 13.198], [0.928, 5.165, 19.124], [2.292, 8.773, 18.067], [4.674, 1.756, 23.254], [5.538, 3.477, 15.957], [0.722, 0.003, 22.871], [4.727, 0.007, 21.29], [9.923, 1.756, 23.246], [3.311, 1.756, 21.775], [8.558, 5.253, 21.762], [9.921, 5.259, 23.242], [7.118, 8.749, 23.291], [3.506, 1.83, 19.63], [1.865, 1.754, 23.298], [5.973, 0.0, 22.875], [4.725, 3.503, 21.291], [4.411, 5.23, 16.594], [9.486, 5.409, 15.808], [7.444, 3.501, 21.483], [7.63, 8.71, 17.756], [5.971, 7.001, 22.869], [4.39, 3.263, 14.465], [5.972, 3.502, 22.876], [8.56, 1.753, 21.768], [8.83, 5.314, 19.454], [6.576, 3.904, 18.117], [2.194, 3.504, 21.485], [9.072, 7.144, 17.558], [2.605, 1.37, 13.391], [9.972, 7.003, 21.279], [7.444, 0.002, 21.481], [3.61, 4.924, 19.354], [6.045, 5.618, 12.925], [7.649, 1.917, 17.967], [0.719, 3.504, 22.874], [4.692, 0.006, 19.198], [3.308, 5.256, 21.768], [1.864, 5.256, 23.292], [9.976, 0.008, 21.284], [8.751, 8.739, 19.584], [4.722, 7.001, 21.284], [7.117, 1.75, 23.295], [2.396, 1.867, 17.779], [8.858, 1.819, 19.678], [9.087, 3.405, 17.485], [10.056, -0.01, 19.165], [6.081, 1.595, 19.199], [5.202, 7.369, 15.087], [8.519, 0.11, 17.849], [0.809, 8.771, 19.464], [0.719, 7.003, 22.866], [8.401, 7.075, 14.135], [2.191, 7.004, 21.474], [4.674, 8.752, 23.241], [8.558, 8.752, 21.76], [8.044, 5.31, 17.367], [3.287, 0.033, 17.686], [7.442, 7.003, 21.473], [1.866, 8.75, 23.291], [10.315, 6.929, 19.18], [9.923, 8.754, 23.236], [4.672, 5.256, 23.246], [1.237, 7.056, 17.55], [5.91, 9.497, 18.13], [1.551, 10.006, 12.87], [1.808, 3.726, 16.84], [8.067, 1.417, 14.288], [3.477, 8.91, 19.666], [8.03, 5.146, 14.026], [4.228, 2.741, 17.385], [10.172, 3.486, 15.612], [9.423, 8.082, 11.906], [1.784, 1.249, 15.898], [9.629, 7.634, 15.461], [3.705, 7.39, 17.362], [8.077, 10.055, 13.236], [7.05, 8.503, 14.07], [10.19, 3.544, 19.277], [2.578, 2.781, 14.745], [3.943, 6.173, 11.363], [6.927, 4.868, 15.672], [0.781, 1.749, 18.923]]}, "run_times": ["melt and quench of 2 cells with the learned potential PET-MAD, 64 runs (163 atoms): 2,967 to 6,470 s each on 4 vCPUs (AMD EPYC, Intel Xeon).", "r²SCAN relaxation, 128 runs (163 atoms): 99 to 826 s each on 16 vCPUs (AMD EPYC, Intel Xeon).", "HSE06 single point, 4 runs (163 atoms): 669 to 952 s each on 16 vCPUs (Intel Xeon)."]}